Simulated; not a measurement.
{"material": "amorphous SiO₂/largely crystalline HfO₂ with an oxide layer of 50% V and 50% W", "family": "dipole layers between amorphous silica and largely crystalline hafnia", "design": {"dopant": "V", "codopant": "W", "share": 50}, "added_cations_1e14_per_cm2": {"V": 3.63, "W": 3.63}, "method": "Learned potentials made this structure. NEP89 quenched the two films, and PET-MAD relaxed them, and then, with every mass set to 25 u, melted the middle of the stack at 5000 K, held it at 3200 K for 4.5 ps, cooled it to 1400 K in 9 ps and then to 100 K, and relaxed it. r²SCAN at 500 eV (PAW, Γ point, dipole correction) then relaxed it for up to 12 steps, towards 0.12 eV/Å. Atoms tagged 0 stayed where the potentials put them, and those tagged 2 moved as one body. The undoped stacks' and crystalline oxides' values were calculated beforehand in the DFT code, with the same PAW files. A threshold shift is the vacuum step of a blank, which is the same stack with a layer of HfO₂, less this stack's. Each film's order is measured by the strongest Bragg peak of its outermost 12 cations, which is 1 in a perfect crystal. With only that many atoms, even a glass has a sizeable peak by chance. They are mostly atoms that are held during the melt, so either film can be less ordered nearer the layer. A cell counts only if a chain of bonds to oxygen joins the silica to the hafnia. By our own rule, a bond is within 1.25 times the sum of two covalent radii, or 3.1 Å for Ag, Cd, Hg, Tl, Pb, Bi and Po. This test wasn't applied to the blank's cells, or to those of the check against measurements.", "check_against_measurements": "This method missed its check: for six elements, differences between mean shifts were 0.32 V off, where 0.25 was allowed and predicting no change gives 0.44. That supports a large change's direction, and not its size. The other quantities are unchecked. No measured shift was compared for V. No measured shift was compared for W.", "limits": "There is no silicon channel, gate metal or fixed charge, and the layer was put at the interface by hand. The potentials have no explicit long-range electrostatics. PET-MAD's energies favour large dipoles more than r²SCAN's do, so it probably exaggerates differences between layers. The slab's free faces can set its gap. The melt's height is fixed by an assumed volume for each oxide, which the added thickness mostly repeats.", "zero_of_the_shifts": "The blank only adds HfO₂ to HfO₂, which should shift nothing, yet its vacuum step lies 0.26 ± 0.05 V from that of the stack with no layer, for an unknown cause. So the zero of these shifts is unsure by about that much, and those from the blank were mostly more negative than the measured ones. This layer's mean shift is negative from the blank and positive from the stack with no layer, so the calculation doesn't show which way it moves a threshold.", "threshold_shift_of_all_cells_V": {"mean": -0.227, "standard_error": 0.069, "cells": 107, "mean_from_the_stack_with_no_layer": 0.031}, "r2SCAN": {"vacuum_step_hafnia_less_silica_eV": -1.591, "slab_gap_eV": 1.625, "highest_filled_state_shares": {"O": 0.95, "Si": 0.0, "Hf": 0.05, "V": 0.0, "W": 0.0}, "lowest_empty_state_shares": {"O": 0.24, "Si": 0.0, "Hf": 0.0, "V": 0.69, "W": 0.06}, "threshold_shift_V": 0.177, "largest_force_left_eV_per_angstrom": 0.082, "dopants": {"V": {"effective_coordination_number": 3.4, "oxygen_bond_angstrom": 1.705, "share_of_its_oxygens_on_Si": 0.0, "share_of_its_oxygens_on_Hf": 0.29}, "W": {"effective_coordination_number": 4.68, "oxygen_bond_angstrom": 1.853, "share_of_its_oxygens_on_Si": 0.11, "share_of_its_oxygens_on_Hf": 0.37}}, "strongest_Bragg_peak_of_the_outermost": {"Hf": 1.0, "Si": 0.65}, "fewest_bonds_to_cut_to_part_the_films": 2, "Si_O_Si_bridges": 47, "oxygens_on_one_Si": 2, "O_O_bonds": 0}, "structure_from_the_learned_potentials": {"cell_angstrom": [10.5, 10.5, 30.0], "elements": "O O O O O Si Si O Si Si Si O Si Si O O O Si O Si Si O O Si Si Si O O O O O Si O O O O O O O O Si O O O Si O O O O O O O O Si O O O Si Si O Si Si Si O Si O Si O O O O O Hf O O O Hf O Hf O O O O O O O Hf O O O Hf Hf O O O O Hf O O O O O O Hf Hf O Hf O Hf O O Hf O O Hf Hf O O Hf O Hf O Hf O Hf O Hf O O Hf O Hf O O Hf O O O O O O O Hf Hf V O O O O O W O O W O O O O V O V O O O O O O W V O O W O O", "tags": "101011000000111100101101001100010011001110100001010111001011010010110110211222221212112212212221212111111112222111222112211211122212121221211211111111111111111111111111111111", "positions_angstrom": [[9.904, 7.371, 10.529], [6.463, 9.793, 5.062], [8.355, 5.906, 12.052], [7.145, 3.904, 5.443], [5.646, 5.445, 12.119], [9.34, 0.766, 8.831], [5.062, 9.721, 5.9], [4.737, 3.018, 5.986], [2.286, 0.317, 5.98], [1.471, 7.931, 7.249], [6.609, 5.971, 8.335], [3.157, 4.156, 7.716], [2.157, 5.558, 11.644], [9.702, 5.866, 11.138], [1.222, 8.09, 8.813], [3.165, 4.484, 12.357], [5.326, 6.929, 7.961], [5.747, 4.28, 6.178], [2.574, 7.008, 12.204], [3.699, 2.698, 7.176], [0.291, 8.634, 10.004], [4.908, 3.282, 10.759], [3.79, 0.089, 5.344], [4.75, 4.125, 12.146], [8.681, 3.822, 6.011], [6.807, 9.943, 8.329], [9.9, 9.932, 9.591], [4.122, 8.459, 10.699], [4.597, 8.189, 5.79], [6.177, 4.528, 7.729], [0.676, 4.201, 8.355], [3.953, 2.236, 9.946], [8.748, 3.639, 7.631], [8.982, 10.395, 5.123], [0.557, 5.368, 11.907], [6.829, 5.977, 9.903], [1.889, 9.407, 6.691], [8.011, 6.479, 7.615], [9.764, 2.169, 9.541], [7.702, 0.726, 8.802], [2.15, 4.231, 8.984], [4.516, 2.015, 8.395], [4.152, 1.297, 13.614], [9.978, 0.842, 7.339], [9.97, 1.032, 5.723], [5.452, 10.163, 7.439], [8.366, 7.775, 5.3], [2.453, 2.866, 9.815], [2.732, 6.909, 6.996], [1.392, 9.069, 11.096], [0.962, 0.732, 5.116], [3.181, 9.607, 12.79], [3.734, 0.958, 10.914], [2.792, 8.508, 11.669], [9.45, 2.54, 5.364], [2.49, 1.681, 6.853], [6.539, 7.795, 11.815], [7.912, 9.303, 5.641], [5.67, 8.887, 11.03], [6.437, 9.12, 9.637], [9.066, 6.73, 6.355], [6.872, 6.259, 11.492], [4.341, 6.862, 6.651], [4.889, 5.607, 5.746], [4.172, 0.305, 12.346], [9.337, 5.275, 5.673], [9.741, 3.67, 8.903], [5.641, 10.19, 12.005], [0.046, 7.358, 6.685], [2.378, 5.465, 10.015], [9.336, 4.753, 10.016], [7.828, 9.237, 7.275], [9.54, 9.407, 23.398], [1.431, 2.409, 21.043], [9.114, 7.52, 19.229], [0.153, 0.658, 23.118], [6.872, 7.657, 24.489], [5.72, 2.407, 24.928], [4.281, 2.406, 23.408], [2.912, 9.399, 24.871], [1.452, 9.59, 20.661], [0.468, 5.908, 24.934], [6.715, 5.923, 21.168], [5.721, 5.911, 24.928], [7.169, 2.413, 17.976], [6.779, 2.283, 21.027], [6.873, 4.158, 24.494], [2.911, 5.902, 24.882], [1.118, 7.547, 19.312], [0.154, 4.156, 23.122], [9.538, 2.408, 23.401], [2.501, 7.713, 20.801], [2.875, 0.656, 22.923], [5.401, 4.156, 23.112], [2.912, 2.398, 24.887], [1.114, 4.13, 19.184], [9.539, 5.908, 23.397], [4.023, 2.439, 21.015], [0.469, 2.405, 24.938], [9.101, 4.17, 19.474], [3.52, 4.948, 19.089], [9.414, 0.623, 19.323], [10.138, 8.825, 17.305], [5.456, 2.209, 19.466], [10.465, 5.842, 19.633], [3.906, 0.554, 19.006], [10.363, 9.204, 19.342], [5.402, 7.654, 23.103], [4.284, 5.904, 23.408], [2.878, 7.644, 22.922], [8.159, 2.411, 24.866], [7.845, 7.615, 20.834], [9.278, 9.301, 21.169], [3.92, 7.691, 19.46], [1.621, 7.653, 24.507], [1.619, 4.152, 24.514], [8.128, 4.157, 22.909], [1.797, 2.587, 16.624], [5.226, 6.025, 19.727], [8.128, 0.662, 22.909], [6.869, 0.658, 24.492], [3.983, 5.85, 21.336], [2.639, 0.729, 20.738], [8.16, 9.408, 24.859], [2.549, 4.2, 20.775], [8.652, 0.869, 16.222], [7.925, 0.546, 20.788], [2.876, 4.145, 22.93], [0.47, 9.405, 24.935], [4.285, 9.404, 23.4], [9.254, 2.355, 21.283], [1.621, 0.654, 24.51], [5.071, 6.0, 17.421], [0.156, 7.658, 23.113], [7.703, 4.13, 20.87], [5.721, 9.407, 24.921], [8.16, 5.911, 24.861], [9.26, 5.956, 21.295], [8.13, 7.655, 22.906], [6.453, 7.605, 19.289], [3.977, 9.552, 21.227], [5.399, 0.658, 23.106], [10.394, 2.487, 19.609], [5.285, 9.296, 19.532], [0.616, 4.188, 16.621], [7.103, 2.932, 15.442], [4.628, 3.793, 15.741], [6.731, 9.34, 21.086], [6.472, 0.466, 19.284], [2.313, 10.312, 16.601], [2.75, 1.238, 17.405], [6.466, 0.646, 14.625], [5.28, 8.922, 17.412], [9.278, 7.299, 16.716], [0.199, 4.319, 15.13], [4.042, 2.881, 18.038], [5.557, 7.489, 15.199], [8.792, 9.814, 13.982], [6.099, 7.62, 16.672], [1.444, 5.86, 21.098], [8.175, 2.468, 16.708], [2.338, 5.14, 16.61], [9.68, 7.133, 15.081], [4.422, 1.352, 16.18], [9.785, 3.078, 17.286], [7.699, 8.744, 16.226], [7.632, 6.49, 16.977], [3.908, 4.604, 17.217], [7.857, 10.161, 15.192], [1.502, 1.181, 18.854], [6.08, 4.17, 19.49], [5.344, 2.132, 14.833], [5.437, 3.323, 13.381], [10.334, 5.799, 17.382]]}, "structure_after_r2SCAN": {"cell_angstrom": [10.5, 10.5, 30.0], "elements": "O O O O O Si Si O Si Si Si O Si Si O O O Si O Si Si O O Si Si Si O O O O O Si O O O O O O O O Si O O O Si O O O O O O O O Si O O O Si Si O Si Si Si O Si O Si O O O O O Hf O O O Hf O Hf O O O O O O O Hf O O O Hf Hf O O O O Hf O O O O O O Hf Hf O Hf O Hf O O Hf O O Hf Hf O O Hf O Hf O Hf O Hf O Hf O O Hf O Hf O O Hf O O O O O O O Hf Hf V O O O O O W O O W O O O O V O V O O O O O O W V O O W O O", "tags": "101011000000111100101101001100010011001110100001010111001011010010110110211222221212112212212221212111111112222111222112211211122212121221211211111111111111111111111111111111", "positions_angstrom": [[9.901, 7.374, 10.528], [6.463, 9.793, 5.062], [8.351, 5.905, 12.048], [7.145, 3.904, 5.443], [5.64, 5.449, 12.11], [9.339, 0.769, 8.83], [5.062, 9.721, 5.9], [4.737, 3.018, 5.986], [2.286, 0.317, 5.98], [1.471, 7.931, 7.249], [6.609, 5.971, 8.335], [3.157, 4.156, 7.716], [2.15, 5.555, 11.636], [9.695, 5.868, 11.129], [1.222, 8.089, 8.813], [3.158, 4.487, 12.355], [5.326, 6.929, 7.961], [5.747, 4.28, 6.178], [2.565, 7.004, 12.197], [3.699, 2.698, 7.176], [0.288, 8.636, 9.999], [4.894, 3.29, 10.751], [3.79, 0.089, 5.344], [4.739, 4.134, 12.133], [8.681, 3.822, 6.011], [6.807, 9.943, 8.329], [9.898, 9.934, 9.588], [4.121, 8.459, 10.703], [4.597, 8.189, 5.79], [6.177, 4.528, 7.729], [0.676, 4.201, 8.355], [3.947, 2.236, 9.941], [8.748, 3.639, 7.631], [8.982, 10.395, 5.123], [0.551, 5.363, 11.894], [6.829, 5.985, 9.903], [1.889, 9.407, 6.691], [8.011, 6.479, 7.615], [9.767, 2.172, 9.542], [7.701, 0.728, 8.8], [2.149, 4.227, 8.98], [4.516, 2.015, 8.395], [4.101, 1.301, 13.611], [9.978, 0.842, 7.339], [9.97, 1.032, 5.723], [5.452, 10.163, 7.439], [8.366, 7.775, 5.3], [2.447, 2.862, 9.81], [2.732, 6.909, 6.996], [1.389, 9.071, 11.091], [0.962, 0.732, 5.116], [3.171, 9.599, 12.789], [3.732, 0.96, 10.91], [2.785, 8.504, 11.664], [9.45, 2.54, 5.364], [2.49, 1.681, 6.853], [6.54, 7.8, 11.82], [7.912, 9.303, 5.641], [5.668, 8.893, 11.034], [6.435, 9.132, 9.644], [9.066, 6.73, 6.355], [6.871, 6.264, 11.491], [4.341, 6.862, 6.651], [4.889, 5.607, 5.746], [4.152, 0.303, 12.343], [9.337, 5.275, 5.673], [9.74, 3.67, 8.901], [5.626, 10.192, 12.016], [0.046, 7.358, 6.685], [2.381, 5.46, 10.01], [9.33, 4.758, 10.006], [7.828, 9.237, 7.275], [9.426, 9.438, 23.366], [1.335, 2.443, 21.021], [9.036, 7.545, 19.183], [0.039, 0.688, 23.087], [6.758, 7.688, 24.457], [5.606, 2.438, 24.896], [4.167, 2.436, 23.377], [2.798, 9.43, 24.839], [1.365, 9.629, 20.625], [0.354, 5.938, 24.902], [6.614, 5.957, 21.142], [5.607, 5.941, 24.896], [7.167, 2.445, 18.008], [6.688, 2.317, 21.003], [6.758, 4.189, 24.462], [2.797, 5.933, 24.85], [1.04, 7.583, 19.291], [0.04, 4.186, 23.09], [9.423, 2.438, 23.369], [2.425, 7.742, 20.767], [2.761, 0.686, 22.892], [5.287, 4.186, 23.081], [2.798, 2.428, 24.855], [1.036, 4.163, 19.143], [9.425, 5.938, 23.365], [3.93, 2.473, 20.981], [0.354, 2.435, 24.906], [9.023, 4.203, 19.439], [3.442, 4.97, 19.044], [9.334, 0.654, 19.297], [10.07, 8.869, 17.281], [5.381, 2.245, 19.445], [10.382, 5.877, 19.606], [3.827, 0.582, 18.965], [10.282, 9.239, 19.318], [5.288, 7.684, 23.071], [4.169, 5.934, 23.376], [2.764, 7.674, 22.891], [8.045, 2.442, 24.834], [7.758, 7.643, 20.796], [9.183, 9.326, 21.133], [3.841, 7.721, 19.423], [1.506, 7.683, 24.476], [1.505, 4.183, 24.482], [8.014, 4.188, 22.878], [1.751, 2.639, 16.599], [5.147, 6.053, 19.696], [8.014, 0.692, 22.877], [6.755, 0.689, 24.46], [3.88, 5.885, 21.295], [2.552, 0.762, 20.71], [8.045, 9.439, 24.827], [2.457, 4.231, 20.743], [8.585, 0.919, 16.195], [7.834, 0.581, 20.755], [2.762, 4.176, 22.898], [0.355, 9.436, 24.904], [4.171, 9.434, 23.368], [9.156, 2.391, 21.245], [1.507, 0.684, 24.478], [5.03, 6.02, 17.389], [0.042, 7.689, 23.082], [7.621, 4.167, 20.835], [5.607, 9.438, 24.89], [8.046, 5.942, 24.829], [9.155, 5.981, 21.257], [8.016, 7.686, 22.875], [6.377, 7.628, 19.249], [3.88, 9.58, 21.189], [5.285, 0.688, 23.075], [10.316, 2.515, 19.58], [5.205, 9.324, 19.497], [0.567, 4.25, 16.62], [7.046, 2.969, 15.472], [4.55, 3.817, 15.69], [6.638, 9.368, 21.049], [6.389, 0.499, 19.252], [2.212, 10.378, 16.543], [2.685, 1.274, 17.372], [6.455, 0.71, 14.578], [5.234, 8.947, 17.379], [9.222, 7.346, 16.68], [0.164, 4.387, 15.128], [4.001, 2.92, 17.996], [5.485, 7.522, 15.169], [8.797, 9.887, 13.955], [6.055, 7.653, 16.631], [1.349, 5.885, 21.065], [8.131, 2.511, 16.708], [2.281, 5.189, 16.584], [9.658, 7.18, 15.055], [4.376, 1.354, 16.172], [9.769, 3.121, 17.262], [7.66, 8.772, 16.161], [7.582, 6.516, 16.917], [3.855, 4.639, 17.181], [7.83, 10.202, 15.144], [1.435, 1.218, 18.823], [6.012, 4.203, 19.45], [5.282, 2.144, 14.819], [5.422, 3.315, 13.36], [10.281, 5.842, 17.357]]}, "notes_on_the_results": {"note": "This is one small cell. Its step scatters from cell to cell by 0.6 to 1.2 V, depending on the layer, so only the mean of many is a prediction. A state's shares are as the DFT code divides it among the atoms, and another division would give other shares. In 26 of the 107 cells in the mean, cutting 3 bonds or fewer would part the two films. The other 81 have a mean shift of −0.27 ± 0.08 V."}, "run_times": ["melt and quench of 2 cells with the learned potential PET-MAD, 64 runs (174 atoms): 2,150 to 5,982 s each on 4 vCPUs (AMD EPYC, Intel Xeon).", "r²SCAN relaxation, 128 runs (174 atoms): 134 to 1,128 s each on 16 vCPUs (AMD EPYC, Intel Xeon).", "HSE06 single point (174 atoms): 727 s on 16 vCPUs (AMD EPYC)."]}